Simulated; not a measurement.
{"formula": "Th11Ru12C18", "space_group": "I-43m", "property": "plasma frequency and Fermi velocity", "method": {"name": "r²SCAN", "program": "The DFT code and BoltzTraP2 26.3.1", "known_error": "In our tests on 28 metals, its plasma frequencies missed the measured ones by 13% in the median and were mostly too high, most of all in the magnets Fe and FeSn, at 1.7 and 2.6 times the measured."}, "notes": ["BoltzTraP2 interpolated the bands from 256 irreducible k-points. The sums over the Fermi surface are at 300 K, without spin–orbit coupling. The plasma frequency is Drude's, unscreened. All electrons are taken to have one mean free path λ, which isn't calculated. Correlations that make electrons heavier are left out."], "structure": {"cell": {"a": 10.8}, "sites": [["Th", "2a", 0, 0, 0], ["Th", "8c", 0.2028, 0.2028, 0.2028], ["Th", "12d", 0.25, 0.5, 0], ["Ru", "24g", 0.0847, 0.0847, 0.7168], ["C", "12e", 0.4346, 0, 0], ["C", "24g", 0.2387, 0.2387, 0.4518]], "relaxed_in": "r²SCAN", "starting_structure": "a measured one from the Crystallography Open Database"}, "values": {"plasma_frequency_eV": 1.84, "rms_fermi_velocity_1e5_m_per_s": 2.33, "resistivity_times_mean_free_path_1e-16_ohm_m2": 38.4}, "ground_state": {"method": "r²SCAN", "program": "dft", "energy_above_hull_meV_per_atom": 0, "magnetic_order": "none"}, "notes_on_the_results": {"notes": ["On their own k-mesh, these sums have 0.37 states per eV and atom at the Fermi level."]}, "run_times": {"this_property": ["r²SCAN single point with band energies, 9 runs (41 atoms, 5×5×5 k-mesh): from 21 s (bands at 20 k-points) to 8.8 min (bands at 320 k-points) on 16 vCPUs, summing to 40 min.", "BoltzTraP2, band interpolation and Boltzmann transport, 5 runs (41 atoms, 14 bands): from 2 s (47 irreducible k-points) to 6 s (256 irreducible k-points) on 4 vCPUs (AMD EPYC), summing to 17 s.", "Together these used 11 vCPU-hours."]}}